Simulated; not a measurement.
{"formula": "KDy(CO3)2", "space_group": "C2/c", "property": "effective masses", "method": {"name": "r²SCAN without spin–orbit coupling or phonons, as the bare bands' conductivity masses, averaged over each edge's carriers at 300 K", "program": "Our DFT code and BoltzTraP2 26.3.1"}, "notes": ["A carrier's mass is the harmonic mean over directions.", "The distance to the next band is the least at one k-point, among the states within 0.1 eV of the edge.", "Real 4f levels, which are left out, can lie within the gap, and then take the place of a band edge.", "Coordinates of k are in the reciprocal axes of the conventional cell.", "The remaining notes are on the crystal's structure and ground state.", "Dy is calculated as trivalent, with its 4f electrons held in the core, so their moment and levels are left out. Its PAW file is pslibrary's, regenerated with an added f projector that was set by agreement with VASP.", "The gap in r²SCAN is usually too narrow, but the 4f levels that are left out, above all Pr's and Tb's, can really lie inside a wide gap, and make the real one narrower still."], "caution": "Some of these results are doubtful; see the notes after them.", "values": {"electron_mass_mₑ": 1.3, "electron_masses_by_direction_mₑ": {"at 3° from the normal to the bc plane": 0.97, "along b": 1.0, "at 3° from c": 2.7}, "electron_density_of_states_mass_mₑ": 1.3, "effective_density_of_conduction_states_at_300_K_per_cm3": 3.9e+19, "conduction_bottom_at": "zone-boundary point k = (0, 1, 0)", "distance_to_the_next_conduction_band_eV": 0.28, "hole_mass_mₑ": 3.4, "hole_masses_by_direction_mₑ": {"at 13° from [101]": 2.2, "along b": 2.9, "along [10−1]": 14}, "hole_density_of_states_mass_mₑ": 4.5, "effective_density_of_valence_states_at_300_K_per_cm3": 2.4e+20, "valence_top_at": "zone-boundary point k = (0, 1, 0)", "distance_to_the_next_valence_band_eV": 0.37}, "structure": {"cell": {"a": 8.379, "b": 9.544, "c": 6.902, "beta": 110.15}, "sites": [["K", "4e", 0, 0.1229, 0.25], ["Dy", "4e", 0, 0.5936, 0.25], ["C", "8f", 0.231, 0.3754, 0.2549], ["O", "8f", 0.0846, 0.3828, 0.1048], ["O", "8f", 0.1739, 0.2306, 0.7239], ["O", "8f", 0.232, 0.0215, 0.6185]], "relaxed_in": "r²SCAN", "starting_structure": "a calculated one from the Materials Project"}, "ground_state": {"method": "r²SCAN", "program": "our DFT code", "energy_above_hull_meV_per_atom": 0, "magnetic_order_without_4f_moments": "none"}, "notes_on_the_results": {"on_the_method": {"known_error": "We have no test on bands as narrow as its holes', whose masses depend strongly on the functional, and whose real carriers often hop as small polarons."}}, "run_times": {"this_property": ["Our DFT code, r²SCAN single point with band energies, 5 runs (20 atoms, 45 k-points): from 10 s (bands at 63 k-points) to 25 s (bands at 320 k-points) on 16 vCPUs (AMD EPYC), summing to 90 s.", "BoltzTraP2, band interpolation and Boltzmann transport (20 atoms, 6 bands, 565 irreducible k-points): 8 s on 4 vCPUs (Intel Xeon).", "Together these used 25 vCPU-minutes."]}}